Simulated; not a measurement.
{"formula": "BaUON2", "space_group": "P4/mmm", "property": "effective masses", "method": {"name": "r²SCAN without spin–orbit coupling or phonons, as the bare bands' conductivity masses, averaged over each edge's carriers at 300 K", "program": "The DFT code and BoltzTraP2 26.3.1"}, "notes": ["A carrier's mass is the harmonic mean over directions.", "The distance to the next band is the least at one k-point, among the states within 0.1 eV of the edge.", "In reality an actinide's 5f bands are much changed by spin–orbit coupling and by correlation, which are left out, so the figures for any edge that is made of them are only a rough guide.", "The remaining notes are on the crystal's structure and ground state.", "In our tests against measurement, r²SCAN bound U₂N₃ too strongly, by 0.12 to 0.15 eV per atom, though it had UN's formation energy right.", "The ground state's two gaps alone don't show whether spin–orbit coupling has inverted the bands.", "With spin–orbit coupling a gap in r²SCAN is usually too narrow, unless the bands are inverted, so it needn't be nearer the real one than the gap without."], "caution": "Some of these results are doubtful; see the notes after them.", "structure": {"cell": {"a": 4.257, "c": 4.461}, "sites": [["Ba", "1a", 0, 0, 0], ["U", "1d", 0.5, 0.5, 0.5], ["O", "1c", 0.5, 0.5, 0], ["N", "2e", 0, 0.5, 0.5]], "relaxed_in": "r²SCAN", "starting_structure": "a calculated one from the Alexandria database"}, "values": {"electron_mass_mₑ": 14, "electron_masses_by_direction_mₑ": {"in the ab plane": 15, "along c": 12}, "electron_density_of_states_mass_mₑ": 15, "effective_density_of_conduction_states_at_300_K_per_cm3": 1.5e+21, "conduction_bottom_at": "X", "distance_to_the_next_conduction_band_eV": 0.15, "hole_mass_mₑ": 0.37, "hole_masses_by_direction_mₑ": {"in the ab plane": 0.25, "along c": 29}, "hole_density_of_states_mass_mₑ": 0.96, "effective_density_of_valence_states_at_300_K_per_cm3": 2.3e+19, "valence_top_at": "A", "distance_to_the_next_valence_band_eV": 1.37}, "ground_state": {"method": "r²SCAN", "program": "dft", "energy_above_hull_meV_per_atom": 0, "magnetic_order": "none"}, "notes_on_the_results": {"notes": ["HSE06 puts the conduction bottom at A, so the electrons' masses may differ from these.", "With spin–orbit coupling the conduction bottom is at A, so the electrons' masses may differ from these.", "The remaining notes are on the crystal's structure and ground state.", "At its size, the gap in r²SCAN is typically 20 to 40% too narrow, by our tests, and can be under half the real one."], "on_the_method": {"known_error": "We have no test on bands as narrow as its electrons', whose masses depend strongly on the functional, and whose real carriers often hop as small polarons."}}, "run_times": {"this_property": ["r²SCAN single point with band energies, 6 runs (5 atoms, 250 k-points): from 7 s (bands at 70 k-points) to 21 s (bands at 170 k-points) on 4 vCPUs, summing to 69 s.", "BoltzTraP2, band interpolation and Boltzmann transport (5 atoms, 9 bands, 590 irreducible k-points): 45 s on 4 vCPUs (AMD EPYC).", "Together these used 7.6 vCPU-minutes."]}}